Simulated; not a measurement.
{"stack_from_the_bottom_up": "PtSi(010) | about 7.5 O atoms per nm² | PtSi(010)", "subject": "The electrical resistance and the adhesion of a join that holds foreign atoms, such as an etch, a precursor or the air leaves, as at the floor of a via in a chip's wiring.", "series": ["Conductors on both sides of about 7.5 O atoms per nm² (what changes is the conductor)", "O between two crystals of PtSi(010) (what changes is its amount)", "About 7.5 foreign atoms per nm² between two crystals of PtSi(010) (what changes is their element)"], "method": {"structure": "Plane-wave PAW r²SCAN in our DFT code, at 0 K, with a smooth cutoff centred on 570 eV and no spin–orbit coupling. The slab has 117 atoms and 67 Å², with vacuum beyond it and a dipole correction. Its crystals share one plane lattice, at which each bulk was relaxed along the normal. Each lead's outer planes keep that bulk's spacing, and the upper ones move as one block. The rest was relaxed with 12 k-points in the plane and 0.2 eV of Gaussian smearing, without spin.", "search": "The learned potentials PET-MAD-XS and PET-MAD proposed forms, in 1,890 relaxations and short anneals. Those varied each crystal's translation and twin, the foreign atoms' places, those of a compound's unlike atoms, and the number of each lead's atoms at its face (by whole formula units), which come from or go to its bulk. The first, independent searches ended 0.00, 0.01, 0.02 and 0.03 J/m² over PET-MAD's lowest, and others went on from their forms, so a lower one may well exist. r²SCAN relaxed 14 forms, and the lowest that kept both leads' crystals whole is given, whose start PET-MAD had put 0.06 J/m² over its own. The faces, their orientation and the repeat were chosen, and the foreign atoms were kept at the join and from forming a gas's molecules, so their loss wasn't tried.", "resistance": "Landauer transmission at zero bias between two semi-infinite perfect crystals, from plane-wave PAW DFT in our DFT code, in r²SCAN, PBEsol, LAK (the meta-GGA of Lebeda, Aschebrock and Kümmel) and PBEsol+SOC (with spin–orbit coupling), all on one structure. The junction's potential comes from a slab of 197 atoms, with about 15 Å or more of each crystal, k-points that span 38 Å or more, a Gaussian smearing of 0.1 eV and no search for lower electronic states. Each crystal's potential comes from a bulk run of its own. The plane waves fade out smoothly around 570 eV in r²SCAN, 510 eV in PBEsol, 570 eV in LAK and 510 eV in PBEsol+SOC. The conductance per area, G, is averaged over the electrons' energies at 300 K, with the atoms at rest, and is summed over 74 inequivalent k-points in r²SCAN, on a fixed mesh of 12×12. With G₁ and G₂ the perfect crystals' ballistic conductances, the specific resistance is 1/G − (1/G₁ + 1/G₂)/2, a formula that takes the arriving electrons' directions to be randomised. 1 fΩ m² is 10⁻¹⁵ Ω m².", "adhesion": "The work of separation is the least that was found for a cut at the join, with the foreign atoms free to take any place on either face, so a fast crack may need more. The leads' atoms only relax after each such move, though that can rebuild a face. None comes from or goes to the bulk on parting, so the faces keep any vacancies of the join. The potentials relaxed 925 partings, and r²SCAN their best 6. Those came from two independent searches, whose works differed by 0.13 J/m² (9.3%). They tried other places for the foreign atoms only in cuts that ran among them or within about a plane of the nearest, though then from any depth, and only relaxed the other cuts. The given work takes the lower half of one of those partings and the upper half of another, which together have the stack's atoms, and need 0.07 J/m² (5%) less than any one parting on the relaxations' k-points. Each half keeps the stack's plane lattice, and was shaken and relaxed by r²SCAN, with no other search for reconstructions. The energies are single points with 24 k-points and 0.15 eV of smearing, extrapolated to none, each with a search for lower electronic states, which tries other magnetic orders in r²SCAN only. PBEsol and RPBE use r²SCAN's structures, scaled evenly to their own mean volume of the two leads."}, "checks_and_errors": {"resistance": "This method missed its lab check. On sharp joins of 27 pairs of elemental metals, the main method differed from the resistances measured in cold, mostly sputtered multilayers by a factor of 1.8 on average, with 16 too high, and several off by over threefold. A magnet counted by a quarter of the sum of its two spins' resistances. Without the 4 pairs that mix most in those samples the mean factor was 1.6. Where two pairs' measurements differ by over 75%, it ordered them rightly 83% of the time. Through a layer of h-BN it was many orders of magnitude under the one measurement, whose transferred sheet may not have been in clean contact. We found no usable measurement for a conducting liner, a residue or a compound's join. As a second code, SIESTA with TBtrans repeated 88 of our smaller junctions in PBEsol, on the same structures and by the same formula. Of those, 53 had a liner or residue, and 81 were drawn at random. It gave no result on 2 more. It hadn't finished 2 more. Our DFT code's whole resistance differed from SIESTA's by a median 1.9%, and by at most 17%.", "adhesion": "Works of adhesion missed our lab check, on 12 similar pairs, nearly all with Cu. Clean cells at 0 K differed from the measurements, most of which were made hot, by 99% of their size on average (10 too high).", "our_tests_of_these_stacks": "In 12 stacks, longer leads with refined k-points moved the resistance by under 4%, but by 9% through graphene. In eight, denser k-points moved the work by under 1%. The structure is far less sure. Nearly tied forms have differed twofold in resistance. In ten such joins a repeat of 1.6 to 2 times the area, with nearly the same amount, changed the resistance by a median 11% and by up to 33%. It changed the work by a median 11% and by up to 43%, except that the weakest join's doubled. Those changes include any misses of the searches. In 12 drawn at random, a search of twice the effort from another seed ended over 0.01 J/m² lower twice and higher twice, by up to 0.09 J/m² (about 4% of a typical work). ", "limits": "A join with foreign atoms is in the lowest form that was found with the conductors' faces free to rearrange, and not as a process would leave it. Leads of one conductor are aligned or twinned, so their clean join has no ordinary grain boundary and little or no resistance, whereas two conductors' has its own. The repeat is too small for wide islands. Semilocal functionals can make an oxide or a halide conduct too well."}, "layers_in_r²SCAN": {"lower PtSi": {"crystal": "MnP type", "axes_of_its_indices_A": [5.6, 3.6, 6.0], "surface_cells": 2, "principal_strains_in_the_plane_percent": [0.0, 0.0], "strain_along_the_normal_percent": 0.0}, "O": {"atoms": {"O": 5}, "atoms_per_nm2": 7.5, "range_of_their_heights_A": 1.02}, "upper PtSi": {"crystal": "MnP type", "axes_of_its_indices_A": [5.6, 3.6, 6.0], "surface_cells": 2, "principal_strains_in_the_plane_percent": [0.0, 0.0], "strain_along_the_normal_percent": 0.0, "least_angle_between_its_closest_rows_and_those_of_the_crystal_below_deg": 0}, "the_conductor's_atoms_at_the_join_beyond_two_perfect_faces": 0}, "resistance": {"by_method": {"r²SCAN": {"specific_resistance_fOhm_m2": 4.16, "conductance_per_fOhm_m2": 0.154, "perfect_crystal's_ballistic_conductance_per_fOhm_m2": 0.429, "percent_of_channels_reflected": 64.1, "change_in_the_resistance_on_every_other_k_point_percent": -4.2}, "PBEsol": {"specific_resistance_fOhm_m2": 4.03, "conductance_per_fOhm_m2": 0.1575, "perfect_crystal's_ballistic_conductance_per_fOhm_m2": 0.431, "percent_of_channels_reflected": 63.5, "change_in_the_resistance_on_every_other_k_point_percent": -4.0}, "LAK": {"specific_resistance_fOhm_m2": 4.33, "conductance_per_fOhm_m2": 0.1497, "perfect_crystal's_ballistic_conductance_per_fOhm_m2": 0.426, "percent_of_channels_reflected": 64.8, "change_in_the_resistance_on_every_other_k_point_percent": -5.0}, "PBEsol+SOC": {"specific_resistance_fOhm_m2": 4.19, "conductance_per_fOhm_m2": 0.15, "perfect_crystal's_ballistic_conductance_per_fOhm_m2": 0.403, "percent_of_channels_reflected": 62.8, "change_in_the_resistance_on_every_other_k_point_percent": -5.0}}, "range_across_methods_as_percent_of_their_mean": 7.2, "what_it_adds_to_a_via_of_10_by_10_nm_in_r²SCAN_ohm": 41.6}, "adhesion": {"the weakest cut": {"work_of_separation_J_m2": {"r²SCAN": 1.3, "PBEsol": 1.27, "RPBE": 0.81}, "O_atoms_on_each_half": {"lower": 1, "upper": 4}, "outer_layers_of_each_relaxed_half_ending_at_its_face": {"lower": "4 Pt + 3 Si / 4 Pt + 4 Si / 1 O", "upper": "4 Pt + 4 Si / 4 Pt + 4 Si (over 0.8 Å) / 4 O + 1 Si"}, "work_functions_of_the_parted_faces_in_r²SCAN_eV": {"lower half": 5.11, "upper half": 5.21}}}, "other_low_forms": [{"r²SCAN_energy_over_the_given_form_J_m2": 0.008, "r²SCAN_specific_resistance_fOhm_m2": 4.49}, {"r²SCAN_energy_over_the_given_form_J_m2": 0.031, "the_conductor's_atoms_at_the_join_beyond_two_perfect_faces": -2, "r²SCAN_specific_resistance_fOhm_m2": 3.85, "doubts": ["Some of these results are doubtful; see the notes after them."], "notes_on_the_results": {"doubts": ["In r²SCAN: a crystal's potential in the slab strays from its bulk's by over 0.15 eV somewhere, so the slab may be too short."]}}], "with_copper_for_comparison": {"Cu(111) | about 7.5 O atoms per nm² | Cu(111)": {"specific_resistance_fOhm_m2": {"r²SCAN": 1.27, "PBEsol": 1.19, "LAK": 1.32}, "work_of_separation_J_m2": {"r²SCAN": 1.55, "PBEsol": 1.49, "RPBE": 0.67}}}, "bonds_and_charges_in_r²SCAN": {"O": {"its_atoms": {"O": {"atoms": 5, "mean_bader_charge_e": -1.68}}, "their_neighbours": {"O-O": {"shortest_A": 2.48}, "O-Si": {"shortest_A": 1.6, "within_2.12_A": {"for_each_atom": 2.0, "mean_A": 1.64}}, "O-Pt": {"shortest_A": 3.03}}, "the_leads'_atoms_within_its_range_of_heights": {"Si": {"atoms": 4, "mean_bader_charge_e": 2.09}}, "the_leads'_atoms_that_it_touches_beyond_that_range": {"Si": {"atoms": 4, "mean_bader_charge_e": 2.01}}}, "the leads' deeper relaxed planes": {"lower PtSi": {"Pt": {"atoms": 12, "mean_bader_charge_e": -1.19}, "Si": {"atoms": 12, "mean_bader_charge_e": 1.28}}, "upper PtSi": {"Si": {"atoms": 12, "mean_bader_charge_e": 1.27}, "Pt": {"atoms": 12, "mean_bader_charge_e": -1.19}}}, "net_bader_charge_e_per_nm2": {"O": -12.5}}, "notes": ["From the bottom up, the repeat's layers of atoms around the O are 4 Pt + 4 Si / 4 Pt + 2 Si (over 0.9 Å) / 5 O + 4 Si (over 1.0 Å) / 4 Pt + 2 Si / 4 Pt + 4 Si, with 1.8, 1.6, 1.8 and 1.7 Å between their mean heights. The plane there that the fewest bonds between the leads' atoms cross has 63% as many as in the lower crystal, counting a bond as fading from 2.49 to 2.78 Å.", "On parting, 7 Si of the leads moved by over 1 Å (up to 2.3), and the work includes whatever that rebuilding gains."], "structure": {"about": "The relaxed slab. Its first 24 atoms and its next 24 are perfect crystal, which the lower and the upper lead continue.", "cell_A": [[8.1829, 0.0, 0.0], [0.4734, 8.1692, 0.0], [0.0, 0.0, 39.0]], "atoms_A": [["Pt", 7.396, 1.799, 10.11], ["Pt", 3.541, 5.884, 10.11], ["Pt", 1.628, 0.217, 10.11], ["Pt", 5.956, 4.301, 10.11], ["Si", 5.935, 6.717, 10.11], ["Si", 1.607, 2.633, 10.11], ["Si", 4.985, 1.96, 10.11], ["Si", 1.13, 6.044, 10.11], ["Pt", 5.772, 0.16, 8.305], ["Pt", 1.917, 4.245, 8.305], ["Pt", 3.357, 1.743, 8.305], ["Pt", 7.685, 5.827, 8.305], ["Si", 7.706, 3.412, 8.305], ["Si", 3.852, 7.496, 8.305], ["Si", 0.0, 0.0, 8.305], ["Si", 4.328, 4.084, 8.305], ["Pt", 7.396, 1.799, 6.5], ["Pt", 3.541, 5.884, 6.5], ["Pt", 1.628, 0.217, 6.5], ["Pt", 5.956, 4.301, 6.5], ["Si", 5.935, 6.717, 6.5], ["Si", 1.607, 2.633, 6.5], ["Si", 4.985, 1.96, 6.5], ["Si", 1.13, 6.044, 6.5], ["Si", 0.287, 3.742, 27.757], ["Si", 4.615, 7.827, 27.757], ["Si", 7.994, 7.154, 27.757], ["Si", 3.665, 3.069, 27.757], ["Pt", 3.645, 5.485, 27.757], ["Pt", 7.499, 1.401, 27.757], ["Pt", 6.059, 3.903, 27.757], ["Pt", 2.204, 7.987, 27.757], ["Si", 5.272, 5.702, 29.562], ["Si", 0.944, 1.617, 29.562], ["Si", 5.749, 2.29, 29.562], ["Si", 1.894, 6.375, 29.562], ["Pt", 1.915, 3.959, 29.562], ["Pt", 6.243, 8.044, 29.562], ["Pt", 7.683, 5.541, 29.562], ["Pt", 3.355, 1.457, 29.562], ["Si", 0.287, 3.742, 31.367], ["Si", 4.615, 7.827, 31.367], ["Si", 7.994, 7.154, 31.367], ["Si", 3.665, 3.069, 31.367], ["Pt", 3.645, 5.485, 31.367], ["Pt", 7.499, 1.401, 31.367], ["Pt", 6.059, 3.903, 31.367], ["Pt", 2.204, 7.987, 31.367], ["Pt", 7.721, 1.824, 17.398], ["Pt", 3.424, 5.653, 17.321], ["Pt", 1.733, 0.145, 16.93], ["Pt", 5.989, 4.168, 17.261], ["Si", 5.164, 5.674, 19.004], ["Si", 3.252, 1.668, 17.791], ["Si", 5.928, 2.341, 18.777], ["Si", 1.048, 6.216, 17.08], ["Pt", 5.653, 0.22, 15.24], ["Pt", 1.763, 4.299, 15.41], ["Pt", 3.33, 1.879, 15.388], ["Pt", 7.639, 5.897, 15.326], ["Si", 7.701, 3.385, 15.595], ["Si", 4.011, 7.416, 15.633], ["Si", 8.0, 0.16, 15.523], ["Si", 4.254, 4.061, 15.64], ["Pt", 7.421, 1.819, 13.628], ["Pt", 3.603, 5.863, 13.704], ["Pt", 1.626, 0.164, 13.788], ["Pt", 5.951, 4.257, 13.745], ["Si", 5.922, 6.686, 13.684], ["Si", 1.573, 2.629, 13.726], ["Si", 4.999, 2.006, 13.71], ["Si", 1.192, 6.026, 13.697], ["Pt", 5.763, 0.155, 11.877], ["Pt", 1.925, 4.252, 11.893], ["Pt", 3.355, 1.751, 11.93], ["Pt", 7.697, 5.846, 11.934], ["Si", 7.711, 3.442, 11.883], ["Si", 3.825, 7.51, 11.928], ["Si", 0.026, 0.012, 11.951], ["Si", 4.34, 4.087, 11.931], ["Si", 8.33, 3.861, 20.72], ["Si", 4.622, 7.631, 20.769], ["Si", 0.81, 8.09, 18.894], ["Si", 2.439, 4.351, 19.097], ["Pt", 3.575, 5.428, 20.846], ["Pt", 7.601, 1.566, 20.372], ["Pt", 5.979, 3.888, 20.567], ["Pt", 2.229, 8.129, 20.756], ["Si", 5.361, 5.679, 22.371], ["Si", 0.976, 1.654, 22.27], ["Si", 5.726, 2.275, 22.332], ["Si", 1.754, 6.356, 22.217], ["Pt", 1.901, 3.875, 22.494], ["Pt", 6.293, 8.01, 22.529], ["Pt", 7.718, 5.452, 22.467], ["Pt", 3.484, 1.402, 22.432], ["Si", 0.262, 3.721, 24.198], ["Si", 4.569, 7.865, 24.174], ["Si", 8.014, 7.171, 24.124], ["Si", 3.674, 3.068, 24.111], ["Pt", 3.667, 5.521, 24.153], ["Pt", 7.505, 1.443, 24.125], ["Pt", 6.019, 3.887, 24.247], ["Pt", 2.151, 7.952, 24.137], ["Si", 5.265, 5.701, 25.947], ["Si", 0.937, 1.602, 25.934], ["Si", 5.736, 2.264, 25.99], ["Si", 1.909, 6.366, 25.947], ["Pt", 1.917, 3.947, 25.967], ["Pt", 6.244, 8.03, 25.954], ["Pt", 7.693, 5.547, 25.944], ["Pt", 3.343, 1.447, 25.946], ["O", 5.578, 7.222, 19.454], ["O", 0.805, 4.3, 19.306], ["O", 4.698, 1.336, 18.443], ["O", 8.339, 6.627, 18.433], ["O", 2.704, 2.788, 18.785]]}, "run_times": ["r²SCAN relaxation of a bulk crystal, in our DFT code (8 atoms): 27 s on 16 vCPUs (AMD EPYC).", "r²SCAN relaxation of the bulk crystals on their common plane lattice, in our DFT code (8 atoms): 110 s on 16 vCPUs (Intel Xeon).", "search for the stack's forms with the learned potentials PET-MAD-XS and PET-MAD, 7 runs (117 atoms): 1,100 to 3,397 s each on 16 vCPUs (AMD EPYC, Intel Xeon).", "r²SCAN relaxation of the stack, in our DFT code, 14 runs (113 to 119 atoms): 772 to 3,901 s each on 16 vCPUs (AMD EPYC, Intel Xeon).", "r²SCAN single point of a strained bulk crystal, in our DFT code (8 atoms): 144 s on 16 vCPUs (Intel Xeon).", "r²SCAN single point, in our DFT code, 3 runs (115 to 117 atoms): 54 to 56 s each on one H100.", "search for the weakest cut with the learned potentials PET-MAD-XS and PET-MAD, 2 runs (117 atoms): 443 to 688 s each on 16 vCPUs (AMD EPYC).", "r²SCAN relaxation of one of the parted halves, in our DFT code, 12 runs (56 to 61 atoms): 98 to 693 s each on 16 vCPUs (AMD EPYC, Intel Xeon, Intel Xeon 6975P-C).", "r²SCAN single point, in our DFT code, 2 runs (56 to 61 atoms): 820 to 3,186 s each on 16 vCPUs (AMD EPYC, Intel Xeon).", "PBEsol relaxation of a bulk crystal, in our DFT code (8 atoms): 21 s on 16 vCPUs (AMD EPYC).", "PBEsol single point, in our DFT code, 2 runs (56 to 61 atoms): 242 to 422 s each on 16 vCPUs (AMD EPYC, Intel Xeon 6975P-C).", "RPBE relaxation of a bulk crystal, in our DFT code (8 atoms): 25 s on 16 vCPUs (AMD EPYC).", "RPBE single point, in our DFT code, 2 runs (56 to 61 atoms): 373 to 575 s each on 16 vCPUs (AMD EPYC, Intel Xeon).", "r²SCAN relaxation of one of the parted halves, in our DFT code (61 atoms): 13 s on one H100.", "PBEsol single point, in our DFT code (117 atoms): 28 s on one H100.", "RPBE single point, in our DFT code (117 atoms): 29 s on one H100.", "r²SCAN transmission in our DFT code, 3 runs (195 to 197 atoms): 79 to 93 s each on one H100.", "PBEsol transmission in our DFT code (197 atoms): 73 s on one H100.", "LAK transmission in our DFT code (197 atoms): 96 s on one H100.", "PBEsol+SOC transmission in our DFT code (197 atoms): 391 s on one H100."]}